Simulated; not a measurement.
{"formula": "Bi2MgPtO6", "space_group": "P2_1/c", "property": "effective masses", "method": {"name": "r²SCAN without spin–orbit coupling or phonons, as the bare bands' conductivity masses, averaged over each edge's carriers at 300 K", "program": "The DFT code and BoltzTraP2 26.3.1", "known_error": "We have no test on the edges of a gap that may lie between d levels, whose masses depend strongly on the functional."}, "notes": ["A carrier's mass is the harmonic mean over directions.", "The distance to the next band is the least at one k-point, among the states within 0.1 eV of the edge.", "Spin–orbit coupling on its heavy atoms can change the masses markedly.", "Coordinates of k are in the reciprocal axes of the conventional cell.", "The remaining notes are on the crystal's structure and ground state.", "In our tests on compounds of Rh, Ir, Pd, Pt or Au with oxygen or a halogen, the gap in r²SCAN was typically 30 to 50% narrower than HSE06's, which may itself be too wide.", "With spin–orbit coupling a gap in r²SCAN is usually too narrow, so it needn't be nearer the real one than the gap without."], "caution": "Some of these results are doubtful; see the notes after them.", "structure": {"cell": {"a": 5.541, "b": 5.76, "c": 9.509, "beta": 123.99}, "sites": [["Bi", "4e", 0.2332, 0.0658, 0.7281], ["Mg", "2a", 0, 0, 0], ["Pt", "2d", 0.5, 0, 0.5], ["O", "4e", 0.1632, 0.0387, 0.2563], ["O", "4e", 0.2076, 0.6806, 0.0215], ["O", "4e", 0.3447, 0.2259, 0.0615]], "relaxed_in": "r²SCAN", "starting_structure": "a calculated one from the Alexandria database"}, "values": {"electron_mass_mₑ": 0.8, "electron_masses_by_direction_mₑ": {"at 9° from c": 0.7, "along b": 0.82, "at 9° from the normal to the bc plane": 0.91}, "electron_density_of_states_mass_mₑ": 1.7, "effective_density_of_conduction_states_at_300_K_per_cm3": 5.6e+19, "conduction_bottom_at": "zone-boundary point k = (0.5, 0.5, −0.5)", "distance_to_the_next_conduction_band_eV": 0.0, "hole_mass_mₑ": 1.6, "hole_masses_by_direction_mₑ": {"at 7° from [10−1]": 0.77, "at 27° from the normal to the bc plane": 2.5, "along b": 4.6}, "hole_density_of_states_mass_mₑ": 2.3, "effective_density_of_valence_states_at_300_K_per_cm3": 8.7e+19, "valence_top_at": "zone-boundary point k = (0.5, 0, 0)", "distance_to_the_next_valence_band_eV": 0.0}, "ground_state": {"method": "r²SCAN", "program": "dft", "energy_above_hull_meV_per_atom": 20, "magnetic_order": "none"}, "notes_on_the_results": {"notes": ["Two bands meet at the conduction bottom.", "HSE06 puts the conduction bottom at Γ, so the electrons' masses may differ from these."]}, "run_times": {"this_property": ["r²SCAN single point with band energies, 6 runs (20 atoms, 36 k-points): from 12 s (bands at 67 k-points) to 20 s (bands at 320 k-points) on 16 vCPUs (AMD EPYC), summing to 98 s.", "BoltzTraP2, band interpolation and Boltzmann transport (20 atoms, 6 bands, 693 irreducible k-points): 36 s on 4 vCPUs (AMD EPYC).", "Together these used 29 vCPU-minutes."]}}